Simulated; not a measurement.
{"formula": "CaPt2GaSn", "space_group": "P4/nmm", "property": "Bader charges", "method": {"name": "r²SCAN, with Bader's analysis of the density", "program": "our DFT code", "known_error": "In our tests on over 100 crystals, our DFT code's and VASP's mean charges of an element differed by 0.01 e in the median, and by about 0.3 e at most, in perchlorates, where our DFT code's match a calculation with all the electrons."}, "notes": ["Sites are numbered by element in the order of the structure's list, and are given only where an element's atoms differ by 0.05 e or more.", "A Bader charge is not an oxidation state: in a salt it's usually smaller, and in an alloy it also counts how the atoms share the space.", "Our own script averages the atoms' charges, and gives any maximum of the density on a bond between two like atoms of a non-metal or metalloid to those atoms.", "Electrons between the atoms, as in an electride, count as an atom's unless the density has a maximum there.", "The values leave out spin–orbit coupling."], "structure": {"origin_choice": 2, "cell": {"a": 4.313, "c": 11.004}, "sites": [["Ca", "2c", 0.25, 0.25, 0.2668], ["Pt", "2a", 0.75, 0.25, 0], ["Pt", "2c", 0.25, 0.25, 0.6213], ["Ga", "2b", 0.75, 0.25, 0.5], ["Sn", "2c", 0.25, 0.25, 0.8593]], "relaxed_in": "r²SCAN", "starting_structure": "a calculated one from the Open Quantum Materials Database"}, "values": {"mean_charges_e": {"Ca": 1.46, "Pt": -1.23, "Ga": 0.5, "Sn": 0.51}, "charges_of_unlike_sites_e": {"Pt1": -0.93, "Pt2": -1.54}, "mean_basin_volumes_Å3": {"Ca": 14.2, "Pt": 26.1, "Ga": 14.9, "Sn": 21.0}}, "ground_state": {"method": "r²SCAN", "program": "our DFT code", "energy_above_hull_meV_per_atom": 56, "magnetic_order": "none"}, "run_times": {"this_property": ["Our DFT code, r²SCAN single point with Bader charges (10 atoms, 432 k-points): 36 s on 4 vCPUs (AMD EPYC)."]}}